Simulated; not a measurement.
{"formula": "ScInSn2", "space_group": "P4/mmm", "property": "Bader charges", "method": {"name": "r²SCAN, with Bader's analysis of the density", "program": "our DFT code", "known_error": "In our tests on over 100 crystals, our DFT code's and VASP's mean charges of an element differed by 0.01 e in the median, and by about 0.3 e at most, in perchlorates, where our DFT code's match a calculation with all the electrons."}, "notes": ["A Bader charge is not an oxidation state: in a salt it's usually smaller, and in an alloy it also counts how the atoms share the space.", "Our own script averages the atoms' charges, and gives any maximum of the density on a bond between two like atoms of a non-metal or metalloid to those atoms.", "Electrons between the atoms, as in an electride, count as an atom's unless the density has a maximum there.", "The values leave out spin–orbit coupling.", "The remaining notes are on the crystal's structure and ground state.", "r²SCAN puts grey tin, the reference for Sn, about 0.1 eV per atom too far below white tin, the metal (against the real difference in Mehl et al., arXiv:2010.07168). So a metal's formation energy can be about 0.1 eV too high for each Sn atom, as our fit to measured intermetallics also finds, with a wide scatter. That changes its energy above the hull only where elemental Sn is a competing phase."], "values": {"mean_charges_e": {"Sc": 1.42, "In": -0.02, "Sn": -0.7}, "mean_basin_volumes_Å3": {"Sc": 13.2, "In": 24.7, "Sn": 30.1}}, "structure": {"cell": {"a": 3.996, "c": 6.15}, "sites": [["Sc", "1a", 0, 0, 0], ["In", "1b", 0, 0, 0.5], ["Sn", "2h", 0.5, 0.5, 0.2364]], "relaxed_in": "r²SCAN", "starting_structure": "a calculated one from the Alexandria database"}, "ground_state": {"method": "r²SCAN", "program": "our DFT code", "energy_above_hull_meV_per_atom": 110, "magnetic_order": "none"}, "run_times": {"this_property": ["Our DFT code, r²SCAN single point with Bader charges (4 atoms, 2,268 k-points): 19 s on 4 vCPUs (Intel Xeon)."]}}